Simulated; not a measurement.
{"formula": "LaLuO3", "space_group": "Pnma", "property": "band gap under pressure", "method": {"name": "r²SCAN, from cells of slightly less and more volume with the shape and atoms relaxed, at 0 K", "program": "dft", "known_error": "In our tests of r²SCAN on nine mostly stiff crystals without moments, the gap's dE/d ln V was on average 1.0 eV from the measured one and its dE/dP 7 meV per GPa, though a soft crystal's error per GPa can be many times that."}, "notes": ["The remaining notes are on the crystal's structure and ground state.", "The gap in r²SCAN is typically 20 to 30% too narrow, by our tests."], "caution": "Some of these results are doubtful; see the notes after them.", "values": {"gap_slope_with_pressure_meV_per_GPa": -4.4, "gap_slope_with_log_volume_eV": 0.68, "least_direct_gap_slope_with_log_volume_eV": 0.68, "hydrostatic_bulk_modulus_GPa": 154}, "structure": {"cell": {"a": 6.007, "b": 8.373, "c": 5.819}, "sites": [["La", "4c", 0.049, 0.25, 0.4856], ["Lu", "4a", 0, 0, 0], ["O", "4c", 0.4496, 0.25, 0.6199], ["O", "8d", 0.1964, 0.5637, 0.6947]], "relaxed_in": "r²SCAN", "starting_structure": "a calculated one from the Materials Project"}, "ground_state": {"method": "r²SCAN", "program": "dft", "energy_above_hull_meV_per_atom": 0, "band_gap_eV": 4.65, "magnetic_order": "none"}, "notes_on_the_results": {"notes": ["With 2% less and more volume (steps of 0.02 in ln V), and the shape and atoms relaxed, the pressure changes by +3.22 and −2.95 GPa, which is a bulk modulus of 154 GPa. Each 1% of volume changes a by 0.28%, b by 0.43% and c by 0.29%.", "The r²SCAN gap changes by −17 meV when squeezed and by +10 meV when stretched, so dE/d ln V is 0.68 eV and dE/dP is −4.4 meV per GPa. The two sides differ, so that slope is rough.", "The gap stays direct, so the least direct gap has nearly the same slope.", "A slope of under 1 eV in the volume is within the method's error, so even its sign is unsure."]}, "run_times": {"this_property": ["r²SCAN relaxation in a fixed cell, 6 runs (20 atoms, 144 k-points): from 12 s (1 step) to 68 s (4 steps) on 16 vCPUs, summing to 4.0 min.", "r²SCAN single point with band energies, 3 runs (20 atoms, 36 k-points, bands at 47 k-points): 7 to 10 s each on 16 vCPUs (AMD EPYC), summing to 26 s.", "Together these used 71 vCPU-minutes."]}}